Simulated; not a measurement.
{"formula": "VO2", "space_group": "Pnma", "property": "barrier to an ion's migration", "of": {"ion": "O", "charge": -2, "mechanism": "vacancy", "path": "the easiest"}, "method": {"name": "HSE06 in a supercell, on paths from nudged elastic bands in the learned potential PET-OMat", "program": "The DFT code, with UPET 0.3.1 and ASE 3.30 for the paths", "known_error": "In our tests on 21 barriers of charged defects in insulators, nearly all of them vacancies, HSE06 missed the measured one by 0.16 eV on average and was too low in 17, where r²SCAN missed by 0.13 eV; none of those tests was on a magnet."}, "notes": ["The barrier is the least energy, above the lowest form of one isolated vacancy, at which the hops that were found join into an endless path. The energy to make the vacancy, its binding to other defects, and zero-point motion are left out.", "The potential's own figures come from structures that the learned potential PET-OMat relaxed and DFT didn't. The potential was trained on PBE, and has no notion of charge.", "HSE06 samples the supercell's whole zone with a mesh of 9 k-points.", "An element's sites are numbered in the order in which the structure lists them.", "The search follows a limited number of forms and hops, and can miss a lower path.", "Fixed settings of the search for hops, unless a run says otherwise: BFGS relaxes the defect's forms to 0.015 eV/Å or for 150 steps, whichever comes first. Each hop is first relaxed halfway along, in up to 5 of the roomiest ways past the atoms in between. Only hops that may bear on a barrier, and a few more, get a band, by one of those ways. Another way gets one only if its middle lies below that band's top, so a lower way can be missed. A band starts with 5 to 9 images between its ends, and has springs of 1 eV/Å² and the improved tangent. FIRE moves it to 0.3 eV/Å or for 25 steps, and then, with its top image climbing and looser limits for the others, to 0.04 eV/Å or for 80 steps. A band that passes a resting place is split there. A top image that hasn't settled is then moved on its own, by BFGS. A hop is given up if its ends relax to other places, if over 0.12 eV/Å is left on its top image, or if an atom jumps over 2.2 Å between images. In a larger cell BFGS relaxes each form and saddle to 0.01 eV/Å or for 110 steps, with a saddle kept from moving along its unstable mode, or along its band if none is found. It counts as lost there if its fastest atom's distance to one of its 4 nearest neighbours changes by over 0.3 Å. Any band still running 120 minutes into the search is stopped, and so is any relaxation at 180 minutes.", "Fixed settings of the denser bands in PET-OMat: up to 12 hops that still have no saddle, and may decide the easiest path or the barrier that was asked for, get such bands from two starts, and keep the lower. Those have 7 to 35 images between their ends, whatever number the run has set, and springs of 5 eV/Å². FIRE moves them whole for up to 250 steps, and only then do their top images climb, by BFGS. They are given up 220 minutes into the search, and in this potential the search's other two limits on time are 180 minutes longer than usual.", "Fixed settings of DFT's correction of a hop: it takes up to 10 quasi-Newton steps, which start from the potential's force constants and move no atom over 0.2 Å. They end once the next is predicted to change the energy by under 0.02 eV, or 0.06 after the last that is allowed, and that change is added. A saddle whose first forces reach 0.15 eV/Å (rms) is also tested by a step off it, if any step is left. HSE06 takes its own such steps after the semilocal functional's, from that one's geometry and force constants wherever it has settled the cell.", "The remaining notes are on the crystal's structure and ground state.", "A real form can lie above another if it is made at high pressure or temperature. DFT can also misrank two forms, as r²SCAN puts rutile above anatase, and hcp Co above bcc.", "r²SCAN+U can choose the wrong magnetic order, or give one to a crystal that really has none.", "A U can give moments to a compound with one d electron that really has none, as it does the metal SrVO₃, and VO₂, whose ions really pair."], "caution": "Some of these results are doubtful; see the notes after them.", "structure": {"cell": {"a": 9.178, "b": 3.014, "c": 4.659}, "sites": [["V", "4c", 0.1357, 0.25, 0.0287], ["O", "4c", 0.2747, 0.25, 0.714], ["O", "4c", 0.4623, 0.25, 0.3032]], "relaxed_in": "r²SCAN+U (U = 1 eV on V)", "starting_structure": "a calculated one from the Alexandria database"}, "values": {"barrier_eV": 0.45, "path_crosses_the_crystal": "along b", "hops_calculated_in_DFT": [{"between": "O2 and O2", "length_Å": 2.47, "saddle_above_the_lowest_form_eV": 0.45}], "neighbours_of_the_moving_ion": {"at_the_limiting_saddle": "2 V at 1.75 Å and 4 O at 2.40 to 2.47 Å", "nearest_other_atom_there": "V at 2.72 Å", "nearest_V_there_had_they_not_moved": "1.46 Å", "nearest_V_when_it_is_on_its_lattice_site": "3 at 1.77 to 2.05 Å"}, "by_the_learned_potential_alone": {"barrier_without_size_correction_eV": 0.76, "energies_along_the_limiting_hop_without_size_correction_eV": [0.0, 0.18, 0.57, 0.76, 0.54, 0.15, 0.01], "limiting_hop_bows_by_Å": 0.0}}, "ground_state": {"method": "r²SCAN+U", "program": "dft", "energy_above_hull_meV_per_atom": 55, "magnetic_order": "ferromagnetic"}, "notes_on_the_results": {"notes": ["The supercell has 72 atoms and repeats every 9.3 Å, with the crystal's lattice held. The vacancy is made by removing O²⁻, against a uniform background charge, so no polaron goes with it. The lattice is r²SCAN+U's, and HSE06's own could give another barrier. The potential has no notion of charge, so its own energies may be those of another charge.", "As the potential relaxes it in this supercell, without DFT, the vacancy is lowest at O2. It is 0.84 eV higher at O1.", "The barrier isn't corrected for the strain between the defect and its periodic copies, which is often worth 0.1 eV. The potential's correction, from a cell of 288 atoms (15.9 Å), wasn't applied, since the potential misses HSE06's energy for a form or saddle here by over 0.2 eV. The potential's own barrier is about the same in both cells, at 0.76 and 0.73 eV. By a sum over point charges, the charge's interaction with its copies makes the barrier too high by about 0.5 eV divided by the static permittivity, which wasn't calculated.", "For comparison, r²SCAN+U by the DFT code puts the limiting saddle 0.50 eV above the same form of the vacancy, in the same supercell, where HSE06 has 0.45.", "The supercell's net moment is 24.0 μB with the vacancy at rest, and 24.0 at the saddle. Each was started from one pattern of spins, and other states of the spins or orbitals, which weren't searched, could shift the barrier.", "On the vacancy as r²SCAN+U had relaxed it, HSE06 found forces of 0.37 eV/Å (rms), and took 2 steps, which moved atoms by up to 0.05 Å. On the saddle as r²SCAN+U had relaxed it, HSE06 found forces of 0.35 eV/Å (rms), and took 2 steps, which moved atoms by up to 0.04 Å.", "Of 11 candidate hops, the potential has a finished band for 8. With no correction for the cell's size, it has the limiting hop's top at 0.76 eV. The lowest hops that this calculation left to the potential are one from O2 to O1, of 2.68 Å, with its top at 1.28 eV; one from O2 to O1, of 2.57 Å along ⟨102⟩, at 1.65 eV; one from O1 to O1, of 2.81 Å, at 1.87 eV. Those with no finished band include one from O2 to O1, of 3.24 Å in the ac plane, whose roughly relaxed middle lies at 2.60 eV.", "HSE06's barrier was sought only for the easiest path. In the semilocal functional, the easiest path takes 0.50 eV, and joining hops into one network in all three directions takes 1.81 eV with a size correction, by a calculation that rests partly on structures which only the potential relaxed.", "To the potential this lattice is squeezed, with a mean pressure of 7.2 GPa, which can shift its own values. PET-OMat learned the oxides and fluorides of V with a Hubbard U. PET-OMat takes no spins as input, and learned mostly from parallel ones.", "In the supercell the potential has 0.76 eV for the saddle that limits its own easiest path, and on the same structures, with no atom moved, a second potential, MACE-MPA-0, has 0.67 eV.", "The remaining notes are on the crystal's structure and ground state.", "The crystal lies 55 meV per atom above another structure of this formula, one from our own calculations in space group P2_1/c.", "Another structure of this formula, a measured one (COD 3000344) in space group P2_1/c, lies 46 meV per atom below the crystal."]}, "run_times": {"this_property": ["HSE06 single point, 2 runs (12 atoms, 64 k-points, spin-polarised): 23 to 26 s each on 16 vCPUs (AMD EPYC).", "HSE06 single point, 7 runs (71 atoms, 9 k-points, spin-polarised, charged cell): 2.5 to 3.6 min each on 32 vCPUs (AMD EPYC), summing to 20 min.", "r²SCAN+U single point (12 atoms, 64 k-points, spin-polarised): 10 s on 4 vCPUs (AMD EPYC).", "r²SCAN+U single point, 8 runs (71 atoms, 9 k-points, spin-polarised, charged cell): 34 s to 1.8 min each on 16 vCPUs (AMD EPYC), summing to 6.7 min.", "The learned potential PET-OMat, relaxations and nudged elastic bands for a vacancy's hops, then single points of the smaller cell in MACE-MPA-0 (71 atoms, at least 8 paths, minima and saddles relaxed again with 287 atoms): 14 min on 16 vCPUs (AMD EPYC).", "The learned potential PET-OMat, finite-difference Hessian to precondition DFT's steps, 2 runs (71 atoms): 62 s each on 4 vCPUs (AMD EPYC).", "Together these used 16 vCPU-hours."]}}